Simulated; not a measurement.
{"formula": "C7H7LaN2O8", "space_group": "P-1", "property": "one free layer's structure and bands, and the energy to peel it off the crystal", "method": {"name": "r²SCAN+rVV10, with HSE06 for the gap that is marked so", "program": "dft", "known_error": "In our tests its exfoliation energies lay within the wide scatter of measurements for three crystals and 35% under the one measurement for a fourth, the gaps of 11 monolayers were on average a fifth narrower than tunnelling spectra give on a substrate (which itself narrows them), and the ionisation energies of three dichalcogenides were within 0.15 eV of the usual values on a substrate, so that with the narrow gaps their affinities came out 0.4 to 0.6 eV too large, while wide-gap BN's ionisation energy was 1.5 eV too small. Those tests were all without HSE06."}, "notes": ["Energies are for each Å² that the layer has in the crystal.", "The layers touch through hydrogen atoms and may be held by hydrogen bonds, which hold none of the crystals in our tests.", "Here k is in the reciprocal vectors of the layer's cell.", "The layer's values leave out spin–orbit coupling.", "The shortest contact between the crystal's layers is N–H.", "The layer was relaxed with about 14 Å of vacuum between its images, keeping its symmetry, and wasn't tested for distortions or unstable vibrations.", "The space group and the ground state are the bulk crystal's, as are the sizes of the errors in the later notes, though their warnings about the method hold for the layer too.", "The remaining notes are on the crystal's structure and ground state.", "The gap in r²SCAN+rVV10 is typically 20 to 30% too narrow, by our tests."], "caution": "Some of these results are doubtful; see the notes after them.", "structure": {"free_layer": {"layer_group_in_its_standard_setting": "p-1", "cell": {"a": 8.426, "b": 8.963, "gamma": 103.87}, "columns": ["element", "x", "y", "height_Å"], "atoms": [["La", 0.7218, 0.1932, -0.152], ["La", 0.2782, 0.8068, 0.152], ["C", 0.0309, 0.8812, -4.323], ["C", 0.2664, 0.0655, -4.194], ["C", 0.0689, 0.8151, -3.141], ["C", 0.3066, 0.9995, -3.023], ["C", 0.463, 0.0621, -2.288], ["C", 0.0176, 0.4961, -0.759], ["C", 0.9336, 0.9233, -0.039], ["C", 0.0664, 0.0767, 0.039], ["C", 0.9823, 0.5039, 0.759], ["C", 0.537, 0.9379, 2.288], ["C", 0.6934, 0.0005, 3.023], ["C", 0.9311, 0.1849, 3.141], ["C", 0.7336, 0.9345, 4.194], ["C", 0.9691, 0.1188, 4.323], ["O", 0.5554, 0.1874, -2.614], ["O", 0.8679, 0.1302, -2.434], ["O", 0.9065, 0.4131, -1.455], ["O", 0.4942, 0.9809, -1.319], ["O", 0.1529, 0.5732, -1.169], ["O", 0.9801, 0.8022, -0.158], ["O", 0.5298, 0.6838, -0.031], ["O", 0.213, 0.0671, -0.028], ["O", 0.787, 0.9329, 0.028], ["O", 0.4702, 0.3162, 0.031], ["O", 0.0199, 0.1978, 0.158], ["O", 0.8471, 0.4268, 1.169], ["O", 0.5058, 0.0191, 1.319], ["O", 0.0935, 0.5869, 1.455], ["O", 0.1321, 0.8698, 2.434], ["O", 0.4446, 0.8126, 2.614], ["N", 0.1282, 0.0063, -4.853], ["N", 0.207, 0.8748, -2.49], ["N", 0.793, 0.1252, 2.49], ["N", 0.8718, 0.9937, 4.853], ["H", 0.9182, 0.8313, -4.85], ["H", 0.3483, 0.1678, -4.597], ["H", 0.7775, 0.1303, -3.03], ["H", 0.9882, 0.7138, -2.712], ["H", 0.9306, 0.2366, -2.463], ["H", 0.4521, 0.3864, -0.651], ["H", 0.6328, 0.7645, -0.083], ["H", 0.3672, 0.2354, 0.083], ["H", 0.5479, 0.6136, 0.651], ["H", 0.0694, 0.7634, 2.463], ["H", 0.0118, 0.2862, 2.712], ["H", 0.2225, 0.8697, 3.03], ["H", 0.6517, 0.8323, 4.597], ["H", 0.0818, 0.1687, 4.85]], "relaxed_in": "r²SCAN+rVV10"}, "bulk_crystal": {"cell": {"a": 7.861, "b": 8.631, "c": 8.721, "alpha": 115.24, "beta": 99.72, "gamma": 97.32}, "sites": [["La", "2i", 0.1624, 0.4206, 0.1781], ["C", "2i", 0.0716, 0.9938, 0.07], ["C", "2i", 0.1127, 0.3463, 0.7526], ["C", "2i", 0.2298, 0.2216, 0.7465], ["C", "2i", 0.2436, 0.09, 0.5899], ["C", "2i", 0.4194, 0.1288, 0.8985], ["C", "2i", 0.4324, -0.0043, 0.7414], ["C", "2i", 0.4412, 0.5263, 0.5659], ["O", "2i", 0.0119, 0.3264, 0.6159], ["O", "2i", 0.0547, 0.8492, 0.0749], ["O", "2i", 0.078, 0.7057, 0.7104], ["O", "2i", 0.1172, 0.4672, 0.9031], ["O", "2i", 0.1921, 0.1275, 0.1672], ["O", "2i", 0.2851, 0.529, 0.5049], ["O", "2i", 0.2968, 0.7315, 0.2505], ["O", "2i", 0.4913, 0.4375, 0.2794], ["N", "2i", 0.3155, 0.2388, 0.9009], ["N", "2i", 0.3431, 0.9755, 0.588], ["H", "2i", 0.0229, 0.7182, 0.6084], ["H", "2i", 0.1614, 0.6338, 0.6626], ["H", "2i", 0.1728, 0.076, 0.4648], ["H", "2i", 0.2243, 0.7801, 0.187], ["H", "2i", 0.3213, 0.817, 0.3769], ["H", "2i", 0.4938, 0.1483, 0.0242], ["H", "2i", 0.4816, 0.0936, 0.2596]], "relaxed_in": "r²SCAN+rVV10", "starting_structure": "a measured one from the Crystallography Open Database"}}, "values": {"exfoliation_energy_meV_per_Å2": null, "exfoliation_energy_without_relaxing_the_layer_meV_per_Å2": 41.9, "layer_band_gap_eV": null, "layer_spacing_in_the_crystal_Å": 6.2, "shortest_contact_between_layers_Å": 1.73}, "ground_state": {"method": "r²SCAN+rVV10", "program": "dft", "energy_above_hull_meV_per_atom": 149, "magnetic_order": "none"}, "notes_on_the_results": {"notes": ["The state of the free layer is in doubt, since its cell was still changing at our limit on its steps. So the relaxed layer's figures are unreliable, and none is given as a value. Its structure is given as its runs left it.", "The layer changes its shape when it's freed, with atoms moving by up to 0.9 Å.", "The layer's gap comes out indirect, with its valence top at k = (0.5, 0) and its conduction bottom at k = (0, 0.5), but by under 0.1 eV, too little for the method to settle.", "In HSE06, by the DFT code, at the same positions and without spin–orbit coupling, the layer's gap is 4.37 eV, direct or nearly so. The crystal's gap in HSE06 is 4.42 eV."]}, "run_times": {"this_property": ["r²SCAN+rVV10 single point, 12 runs (50 atoms): from 10 s (45 k-points) to 18 s (9 k-points, cell with vacuum) on 16 vCPUs (AMD EPYC), summing to 2.9 min.", "r²SCAN+rVV10 relaxation in a fixed cell, 13 runs (50 atoms): from 39 s (45 k-points, 12 steps) to 96 s (9 k-points, cell with vacuum, 23 steps) on 16 vCPUs (AMD EPYC), summing to 15 min.", "r²SCAN+rVV10 single point with band energies, 2 runs (50 atoms, 9 k-points, cell with vacuum): 39 s (bands at 28 k-points) and 50 s (bands at 38 k-points) on 16 vCPUs (AMD EPYC).", "HSE06 single point with band energies, 2 runs (50 atoms): 20 s (18 k-points, bands at 3 k-points) and 28 s (4 k-points, bands at 1 k-point, cell with vacuum) on 32 vCPUs (AMD EPYC).", "Together these used 5.7 vCPU-hours."]}}